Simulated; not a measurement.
{"formula": "Pd5InSe", "space_group": "P4/mmm", "property": "surface energy and work function", "of": {"face": "(0 0 1)", "termination": "half a plane of Se, with 2 Pd at 1.56 Å beneath it as cut"}, "method": {"name": "r²SCAN on a slab", "program": "dft", "known_error": "In our r²SCAN tests, work functions were 0.2 eV too low on average and up to 0.7 (37 faces of 16 crystals), and five elements' mean surface energies within 21% of measurement; compounds' are untested."}, "notes": ["The surface stress is rough: in our test on one face of a metal, it went from 0.8 to 1.9 N/m with the mesh and the thickness.", "The cut leaves half of one plane on each side, and a face that ends in a whole plane can have very different values.", "The cut breaks 24.4 Pd–Se (2.56 Å) and 12.2 Pd–Pd (3.13 Å) bonds per nm², for the two new faces together.", "The slab is bare and stoichiometric. A learned potential (PET-OMat) chose its cut and starting positions, from which r²SCAN relaxed it. A reconstruction may have been missed, and no other thickness was tried."], "structure": {"cell": {"a": 4.048, "c": 7.064}, "sites": [["Pd", "1a", 0, 0, 0], ["Pd", "4i", 0, 0.5, 0.2788], ["In", "1c", 0.5, 0.5, 0], ["Se", "1b", 0, 0, 0.5]], "relaxed_in": "r²SCAN", "starting_structure": "a calculated one from the Materials Project", "slab": {"atoms": 28, "thickness_A": 14.1, "surface_cell": {"a": 5.72, "b": 5.72, "gamma": 90.0}}}, "values": {"surface_energy_J_per_m2": 0.77, "work_function_eV": 5.34, "tensile_surface_stress_averaged_over_directions_N_per_m": 1.8, "outer_atoms_move_out_from_slab_middle_A": {"Se": -0.27}}, "ground_state": {"method": "r²SCAN", "program": "dft", "energy_above_hull_meV_per_atom": 1, "magnetic_order": "none"}, "run_times": {"this_property": ["The learned potential PET-OMat, first guess at the structure, which DFT may not use (7 atoms): 12 s on 4 vCPUs (AMD EPYC).", "The learned potential PET-OMat, screening and relaxations of candidate slabs, 3 runs (at most 112 atoms): from 40 s (1 face) to 4.7 min (13 faces) on 16 vCPUs (AMD EPYC), summing to 6.1 min.", "r²SCAN relaxation in a fixed cell, 5 runs (cell with vacuum): from 33 s (28 atoms, 49 k-points, 5 steps) to 3.2 min (56 atoms, 25 k-points, 10 steps) on 16 vCPUs (AMD EPYC), summing to 8.0 min.", "r²SCAN single point, 8 runs: from 10 s (14 atoms, 10×10×10 k-mesh) to 1.9 min (28 atoms, 98 k-points, cell with vacuum) on 16 vCPUs (AMD EPYC), summing to 7.3 min.", "r²SCAN single point, 2 runs (7 atoms): 42 s (1,904 k-points) and 60 s (1,862 k-points) on 4 vCPUs (AMD EPYC).", "Together these used 5.8 vCPU-hours.", "These runs were for 5 cuts of its faces together."]}}